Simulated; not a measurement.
{"formula": "NaGaBr4", "space_group": "Pnma", "property": "Bader charges", "method": {"name": "r²SCAN+rVV10, with Bader's analysis of the density", "program": "our DFT code", "known_error": "In our tests on over 100 crystals, our DFT code's and VASP's mean charges of an element differed by 0.01 e in the median, and by about 0.3 e at most, in perchlorates, where our DFT code's match a calculation with all the electrons."}, "notes": ["A Bader charge is not an oxidation state: in a salt it's usually smaller, and in an alloy it also counts how the atoms share the space.", "Our own script averages the atoms' charges, and gives any maximum of the density on a bond between two like atoms of a non-metal or metalloid to those atoms.", "The remaining notes are on the crystal's structure and ground state.", "The gap of a halide in r²SCAN+rVV10 is typically 25 to 35% too narrow, by our tests."], "values": {"mean_charges_e": {"Na": 0.89, "Ga": 1.4, "Br": -0.57}, "mean_basin_volumes_Å3": {"Na": 10.2, "Ga": 12.4, "Br": 40.1}}, "structure": {"cell": {"a": 13.708, "b": 7.376, "c": 7.336}, "sites": [["Na", "4c", 0.153, 0.25, 0.0503], ["Ga", "4c", 0.3992, 0.25, 0.2972], ["Br", "4c", 0.037, 0.25, 0.3854], ["Br", "4c", 0.4476, 0.25, 0.6034], ["Br", "8d", 0.2008, 0.4987, 0.7346]], "relaxed_in": "r²SCAN+rVV10", "starting_structure": "a calculated one from the Materials Project"}, "ground_state": {"method": "r²SCAN+rVV10", "program": "our DFT code", "energy_above_hull_meV_per_atom": 0, "magnetic_order": "none"}, "run_times": {"this_property": ["Our DFT code, r²SCAN+rVV10 single point with Bader charges (24 atoms, 75 k-points): 20 s on 16 vCPUs (AMD EPYC)."]}}